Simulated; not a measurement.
{"material": "ScRh on diamond(110)", "family": "contacts to diamond", "design": {"semiconductor": "diamond", "face": "(110)", "contact": "ScRh", "termination": null}, "name": "ScRh on diamond(110)", "semiconductor": "diamond", "semiconductor_face": "(110)", "contact": "ScRh", "contact_structure": "relaxed from COD 2310892", "contact_space_group": "Pm-3m", "spin": "none, so any magnetic order is left out", "terminating_element": null, "segregated_element": null, "method": "Periodic cells of alternating semiconductor and contact, each with two interfaces and its own orientation of the contact, which takes the strain. The learned potential PET-MAD chose each cell's endings and arrangement. Our DFT code then relaxed all but the semiconductor's middle in r²SCAN (PAW, 480 eV). A barrier joins r²SCAN's Fermi level to the bulk's HSE06 band edges through the electrostatic potential in that middle, with spin–orbit coupling in the valence edge. It and the interface energy are means of the cell's two interfaces. The interface energy is against the bulk semiconductor and the strained contact, whose strain energy is the learned potential's, at the chemical potentials given, which are in the middle of any range that is left free, and against the pure element for any added atoms. That with no reservoir has each cell at the potentials that favour it least, of those that the two crystals allow. A relaxation has settled once its forces are under 0.12 eV/Å and the next step promises under 0.03 eV, or once they are under 0.35 eV/Å and two steps have gained under 0.03 eV.", "check_against_measurements": {"summary": "This method failed its comparison with measurements on such contacts. Against published hole barriers of 38 contacts on bare or terminated diamond, it was 0.62 eV off (root mean square), and 0.31 eV too high on average. The difference between two contacts or terminations was 0.66 eV off, which ties with the 0.67 eV of predicting none. Compounds and interface energies are unchecked. That comparison came before terminated faces were made to keep their order, and a rerun of most of those cases was no better. The calculated gap is 5.30 eV, against a measured 5.47 (as quoted by Baumann and Nemanich, Journal of Applied Physics 83, 2072, 1998). So these values are this method's, and aren't known to be a real contact's.", "properties": {}}, "notes": ["every interface is clean and at 0 K; the search lets the outer 3 to 4 Å of each crystal mix, which for a reactive metal can take up most or all of the contact, as that may be only 11 Å thick", "the search is short and can miss the lowest arrangement, and the barriers have no image lowering or band bending", "the k-mesh is shifted to leave out the zone's centre, so states at a band's very edge aren't sampled; a negative barrier means that the Fermi level lies in the band, and its size is rough", "VASP supplied the band edges' small steps from the k-mesh to the true extrema, and the spin–orbit shift"], "electron_barrier_eV": 4.16, "hole_barrier_eV": 1.13, "hse06_band_gap_eV": 5.3, "interface_energy_J_per_m2": 3.77, "interface_energy_with_no_reservoir_J_per_m2": 4.17, "values_are": "means over the cells", "cells_without_a_result": 0, "barrier_standard_error_eV": 0.11, "barrier_standard_error_is": "from these cells' scatter", "chemical_potentials_against_the_elements_eV": {"C": 0.0, "Sc": -1.09, "Rh": -1.09}, "cells": [{"contact_face": "(100)", "contact_strains_percent": [5.2, -0.8], "area_angstrom2": 53.8, "formula": "C144Rh20Sc25", "electron_barrier_eV": 4.28, "hole_barrier_eV": 1.02, "interface_energy_J_per_m2": 3.82, "k_mesh": [4, 4, 1], "largest_force_eV_per_angstrom": 0.3, "relaxation_settled": true, "thickest_mixed_layer_angstrom": 0.0, "contact_atoms": 45, "contact_atoms_over_3.6_angstrom_from_the_semiconductors": 35, "structure_from_the_learned_potential": {"lattice_angstrom": [[0.0, 7.121, 0.0], [-7.553, 0.0, 0.0], [-2.371, -1.094, 30.478]], "species": ["Sc", "Sc", "Sc", "Sc", "Sc", "Rh", "Rh", "Rh", "Rh", "Rh", "Sc", "Sc", "Sc", "Sc", "Sc", "C", "C", "C", "C", "C", "C", "C", "C", "C", "C", "C", "C", "C", "C", "C", "C", "C", "C", "C", "C", "C", "C", "C", "C", "C", "C", "C", "C", "C", "C", "C", "C", "C", "C", "C", "C", "C", "C", "C", "C", "C", "C", "C", "C", "C", "C", "C", "C", "C", "C", "C", "C", "C", "C", "C", "C", "C", "C", "C", "C", "C", "C", "C", "C", "C", "C", "C", "C", "C", "C", "C", "C", "C", "C", "C", "C", "C", "C", "C", "C", "C", "C", "C", "C", "C", "C", "C", "C", "C", "C", "C", "C", "C", "C", "C", "C", "C", "C", "C", "C", "C", "C", "C", "C", "C", "C", "C", "C", "C", "C", "C", "C", "C", "C", "C", "C", "C", "C", "C", "C", "C", "C", "C", "C", "C", "C", "C", "C", "C", "C", "C", "C", "C", "C", "C", "C", "C", "C", "C", "C", "C", "C", "C", "C", "Sc", "Sc", "Sc", "Sc", "Sc", "Rh", "Rh", "Rh", "Rh", "Rh", "Sc", "Sc", "Sc", "Sc", "Sc", "Rh", "Rh", "Rh", "Rh", "Rh", "Sc", "Sc", "Sc", "Sc", "Sc", "Rh", "Rh", "Rh", "Rh", "Rh"], "cartesian_positions_angstrom": [[-3.885, 5.438, -12.065], [-2.354, 2.617, -12.064], [-0.84, 6.881, -12.042], [-5.398, 1.171, -12.041], [-6.896, 4.026, -12.024], [-3.12, 0.468, -10.57], [-7.627, 1.888, -10.515], [-6.168, 6.16, -10.518], [-4.655, 3.303, -10.471], [-1.583, 4.754, -10.47], [-3.864, 5.522, -8.89], [-2.376, 2.558, -8.886], [-5.236, 1.056, -8.726], [-1.028, 7.005, -8.719], [-6.899, 4.017, -8.709], [-5.012, 6.203, -6.957], [-1.284, 1.817, -6.956], [-0.03, 2.663, -6.933], [-3.798, 1.87, -6.939], [-2.5, 6.154, -6.942], [-6.312, 1.871, -6.938], [-7.54, 6.148, -6.934], [-6.268, 5.358, -6.929], [-5.052, 2.613, -6.827], [-3.756, 5.352, -6.824], [-2.541, 2.666, -6.823], [-1.247, 5.412, -6.816], [-3.776, 0.873, -5.703], [-5.031, 0.019, -5.698], [-1.262, 0.879, -5.703], [-2.513, 0.021, -5.701], [-6.297, 0.881, -5.692], [0.002, 0.02, -5.681], [-1.26, 4.422, -5.67], [-0.009, 3.567, -5.674], [-5.033, 3.594, -5.666], [-6.29, 4.446, -5.682], [-3.772, 4.446, -5.643], [-2.521, 3.572, -5.643], [0.005, 6.234, -4.407], [-3.773, 1.774, -4.413], [-5.036, 6.236, -4.413], [-5.035, 2.661, -4.406], [-7.559, 2.668, -4.408], [-2.519, 6.24, -4.414], [-6.3, 1.778, -4.408], [-1.257, 5.35, -4.409], [-1.26, 1.774, -4.414], [-6.291, 5.339, -4.408], [-2.517, 2.67, -4.394], [-3.778, 5.345, -4.392], [0.0, 0.0, -3.147], [-1.259, 4.451, -3.147], [0.0, 3.561, -3.147], [-1.259, 0.89, -3.147], [-5.036, 0.0, -3.147], [-6.294, 4.451, -3.147], [-5.036, 3.561, -3.147], [-6.294, 0.89, -3.147], [-2.518, 0.0, -3.147], [-3.777, 4.451, -3.147], [-2.518, 3.561, -3.147], [-3.777, 0.89, -3.147], [-6.294, 1.78, -1.888], [0.0, 6.231, -1.888], [-6.294, 5.341, -1.888], [0.0, 2.67, -1.888], [-3.777, 1.78, -1.888], [-5.036, 6.231, -1.888], [-3.777, 5.341, -1.888], [-5.036, 2.67, -1.888], [-1.259, 1.78, -1.888], [-2.518, 6.231, -1.888], [-1.259, 5.341, -1.888], [-2.518, 2.67, -1.888], [-5.036, 3.561, -0.629], [-6.294, 0.89, -0.629], [-5.036, 0.0, -0.629], [-6.294, 4.451, -0.629], [-2.518, 3.561, -0.629], [-3.777, 0.89, -0.629], [-2.518, 0.0, -0.629], [-3.777, 4.451, -0.629], [0.0, 3.561, -0.629], [-1.259, 0.89, -0.629], [0.0, 0.0, -0.629], [-1.259, 4.451, -0.629], [-3.777, 5.341, 0.629], [-5.036, 2.67, 0.629], [-3.777, 1.78, 0.629], [-5.036, 6.231, 0.629], [-1.259, 5.341, 0.629], [-2.518, 2.67, 0.629], [-1.259, 1.78, 0.629], [-2.518, 6.231, 0.629], [-6.294, 5.341, 0.629], [-7.553, 2.67, 0.629], [-6.294, 1.78, 0.629], [-7.553, 6.231, 0.629], [-2.518, 0.0, 1.888], [-3.777, 4.451, 1.888], [-2.518, 3.561, 1.888], [-3.777, 0.89, 1.888], [0.0, 0.0, 1.888], [-1.259, 4.451, 1.888], [0.0, 3.561, 1.888], [-1.259, 0.89, 1.888], [-5.036, 0.0, 1.888], [-6.294, 4.451, 1.888], [-5.036, 3.561, 1.888], [-6.294, 0.89, 1.888], [-1.259, 1.78, 3.147], [-2.518, 6.231, 3.147], [-1.259, 5.341, 3.147], [-2.518, 2.67, 3.147], [-6.294, 1.78, 3.147], [-7.553, 6.231, 3.147], [-6.294, 5.341, 3.147], [-7.553, 2.67, 3.147], [-3.777, 1.78, 3.147], [-5.036, 6.231, 3.147], [-3.777, 5.341, 3.147], [-5.036, 2.67, 3.147], [-6.3, 4.452, 4.391], [-0.002, 0.002, 4.388], [-1.266, 4.444, 4.41], [-5.034, 0.008, 4.407], [-3.781, 4.448, 4.404], [-2.525, 3.554, 4.408], [-2.519, 0.0, 4.403], [-0.005, 3.56, 4.4], [-3.775, 0.893, 4.404], [-5.04, 3.562, 4.42], [-1.264, 0.896, 4.414], [-6.294, 0.899, 4.42], [-6.294, 5.357, 5.642], [-7.552, 6.224, 5.642], [-1.262, 5.375, 5.672], [-5.032, 6.202, 5.663], [-2.517, 6.224, 5.667], [-2.517, 2.651, 5.684], [-3.788, 5.347, 5.67], [-3.771, 1.789, 5.685], [0.001, 2.655, 5.685], [-1.249, 1.796, 5.701], [-5.034, 2.648, 5.692], [-6.292, 1.806, 5.706], [-1.263, 4.382, 6.815], [-6.302, 4.44, 6.817], [-7.531, 0.006, 6.823], [-5.013, 0.049, 6.833], [-2.528, 3.645, 6.919], [-3.805, 4.427, 6.918], [-2.478, 0.01, 6.923], [-0.011, 3.642, 6.927], [-3.753, 0.8, 6.933], [-6.274, 0.798, 6.935], [-1.231, 0.861, 6.952], [-5.06, 3.581, 6.954], [-3.225, 5.824, 8.696], [-4.863, 1.631, 8.711], [-1.514, 2.812, 8.718], [-0.189, 0.122, 8.884], [-6.237, 4.295, 8.891], [-0.982, 5.051, 10.474], [-5.467, 6.5, 10.483], [-3.95, 3.645, 10.52], [-2.485, 0.796, 10.52], [-6.993, 2.213, 10.566], [-3.221, 5.779, 12.02], [-4.717, 1.515, 12.036], [-1.72, 2.927, 12.039], [-0.208, 0.069, 12.063], [-6.231, 4.368, 12.065], [-5.484, 6.494, 13.657], [-3.974, 3.645, 13.675], [-2.47, 0.792, 13.669], [-0.963, 5.064, 13.653], [-6.999, 2.219, 13.67], [-6.245, 4.357, 15.239], [-4.735, 1.51, 15.235], [-3.224, 5.783, 15.235], [-1.712, 2.931, 15.241], [-0.201, 0.083, 15.242], [-5.49, 6.492, 16.809], [-3.973, 3.646, 16.827], [-2.466, 0.797, 16.81], [-0.962, 5.065, 16.804], [-7.006, 2.216, 16.824]]}, "structure_relaxed_in_r2scan": {"lattice_angstrom": [[0.0, 7.121, 0.0], [-7.553, 0.0, 0.0], [-2.362, -1.075, 30.442]], "species": ["Sc", "Sc", "Sc", "Sc", "Sc", "Rh", "Rh", "Rh", "Rh", "Rh", "Sc", "Sc", "Sc", "Sc", "Sc", "C", "C", "C", "C", "C", "C", "C", "C", "C", "C", "C", "C", "C", "C", "C", "C", "C", "C", "C", "C", "C", "C", "C", "C", "C", "C", "C", "C", "C", "C", "C", "C", "C", "C", "C", "C", "C", "C", "C", "C", "C", "C", "C", "C", "C", "C", "C", "C", "C", "C", "C", "C", "C", "C", "C", "C", "C", "C", "C", "C", "C", "C", "C", "C", "C", "C", "C", "C", "C", "C", "C", "C", "C", "C", "C", "C", "C", "C", "C", "C", "C", "C", "C", "C", "C", "C", "C", "C", "C", "C", "C", "C", "C", "C", "C", "C", "C", "C", "C", "C", "C", "C", "C", "C", "C", "C", "C", "C", "C", "C", "C", "C", "C", "C", "C", "C", "C", "C", "C", "C", "C", "C", "C", "C", "C", "C", "C", "C", "C", "C", "C", "C", "C", "C", "C", "C", "C", "C", "C", "C", "C", "C", "C", "C", "Sc", "Sc", "Sc", "Sc", "Sc", "Rh", "Rh", "Rh", "Rh", "Rh", "Sc", "Sc", "Sc", "Sc", "Sc", "Rh", "Rh", "Rh", "Rh", "Rh", "Sc", "Sc", "Sc", "Sc", "Sc", "Rh", "Rh", "Rh", "Rh", "Rh"], "cartesian_positions_angstrom": [[-3.878, 5.421, -12.051], [-2.347, 2.599, -12.055], [-0.836, 6.862, -11.988], [-5.39, 1.152, -11.979], [-6.89, 4.005, -11.986], [-3.116, 0.453, -10.553], [-7.63, 1.868, -10.518], [-6.151, 6.142, -10.52], [-4.646, 3.305, -10.488], [-1.583, 4.718, -10.49], [-3.811, 5.469, -8.918], [-2.413, 2.566, -8.911], [-5.202, 0.967, -8.634], [-1.053, 7.055, -8.636], [-6.89, 4.003, -8.675], [-5.001, 6.173, -6.958], [-1.283, 1.828, -6.955], [-0.033, 2.671, -6.888], [-3.792, 1.868, -6.93], [-2.491, 6.15, -6.934], [-6.318, 1.889, -6.925], [-7.524, 6.116, -6.923], [-6.256, 5.337, -6.881], [-5.051, 2.619, -6.796], [-3.747, 5.359, -6.785], [-2.535, 2.66, -6.79], [-1.239, 5.39, -6.797], [-3.778, 0.875, -5.703], [-5.025, 0.005, -5.705], [-1.261, 0.88, -5.702], [-2.515, 0.019, -5.701], [-6.291, 0.87, -5.704], [0.005, 0.015, -5.707], [-1.26, 4.422, -5.662], [-0.011, 3.568, -5.66], [-5.031, 3.589, -5.658], [-6.286, 4.439, -5.654], [-3.769, 4.439, -5.632], [-2.521, 3.572, -5.629], [-0.001, 6.233, -4.417], [-3.776, 1.776, -4.413], [-5.033, 6.232, -4.412], [-5.039, 2.657, -4.405], [-7.554, 2.664, -4.409], [-2.519, 6.236, -4.415], [-6.299, 1.778, -4.417], [-1.259, 5.351, -4.406], [-1.259, 1.776, -4.415], [-6.296, 5.35, -4.407], [-2.516, 2.662, -4.391], [-3.777, 5.346, -4.391], [0.0, 0.0, -3.147], [-1.259, 4.451, -3.147], [0.0, 3.561, -3.147], [-1.259, 0.89, -3.147], [-5.036, 0.0, -3.147], [-6.294, 4.451, -3.147], [-5.036, 3.561, -3.147], [-6.294, 0.89, -3.147], [-2.518, 0.0, -3.147], [-3.777, 4.451, -3.147], [-2.518, 3.561, -3.147], [-3.777, 0.89, -3.147], [-6.294, 1.78, -1.888], [0.0, 6.231, -1.888], [-6.294, 5.341, -1.888], [0.0, 2.67, -1.888], [-3.777, 1.78, -1.888], [-5.036, 6.231, -1.888], [-3.777, 5.341, -1.888], [-5.036, 2.67, -1.888], [-1.259, 1.78, -1.888], [-2.518, 6.231, -1.888], [-1.259, 5.341, -1.888], [-2.518, 2.67, -1.888], [-5.036, 3.561, -0.629], [-6.294, 0.89, -0.629], [-5.036, 0.0, -0.629], [-6.294, 4.451, -0.629], [-2.518, 3.561, -0.629], [-3.777, 0.89, -0.629], [-2.518, 0.0, -0.629], [-3.777, 4.451, -0.629], [0.0, 3.561, -0.629], [-1.259, 0.89, -0.629], [0.0, 0.0, -0.629], [-1.259, 4.451, -0.629], [-3.777, 5.341, 0.629], [-5.036, 2.67, 0.629], [-3.777, 1.78, 0.629], [-5.036, 6.231, 0.629], [-1.259, 5.341, 0.629], [-2.518, 2.67, 0.629], [-1.259, 1.78, 0.629], [-2.518, 6.231, 0.629], [-6.294, 5.341, 0.629], [-7.553, 2.67, 0.629], [-6.294, 1.78, 0.629], [-7.553, 6.231, 0.629], [-2.518, 0.0, 1.888], [-3.777, 4.451, 1.888], [-2.518, 3.561, 1.888], [-3.777, 0.89, 1.888], [0.0, 0.0, 1.888], [-1.259, 4.451, 1.888], [0.0, 3.561, 1.888], [-1.259, 0.89, 1.888], [-5.036, 0.0, 1.888], [-6.294, 4.451, 1.888], [-5.036, 3.561, 1.888], [-6.294, 0.89, 1.888], [-1.259, 1.78, 3.147], [-2.518, 6.231, 3.147], [-1.259, 5.341, 3.147], [-2.518, 2.67, 3.147], [-6.294, 1.78, 3.147], [-7.553, 6.231, 3.147], [-6.294, 5.341, 3.147], [-7.553, 2.67, 3.147], [-3.777, 1.78, 3.147], [-5.036, 6.231, 3.147], [-3.777, 5.341, 3.147], [-5.036, 2.67, 3.147], [-6.292, 4.451, 4.395], [0.001, 0.01, 4.388], [-1.257, 4.442, 4.406], [-5.035, 0.014, 4.405], [-3.779, 4.444, 4.41], [-2.518, 3.562, 4.414], [-2.516, 0.009, 4.403], [0.002, 3.563, 4.41], [-3.771, 0.895, 4.418], [-5.04, 3.556, 4.415], [-1.256, 0.895, 4.411], [-6.292, 0.899, 4.421], [-6.304, 5.359, 5.636], [-7.549, 6.23, 5.63], [-1.259, 5.378, 5.657], [-5.039, 6.203, 5.663], [-2.51, 6.232, 5.659], [-2.516, 2.656, 5.703], [-3.783, 5.353, 5.657], [-3.776, 1.802, 5.706], [0.001, 2.663, 5.695], [-1.247, 1.794, 5.698], [-5.041, 2.668, 5.71], [-6.29, 1.801, 5.709], [-1.28, 4.407, 6.79], [-6.32, 4.437, 6.785], [-7.528, 0.02, 6.79], [-5.023, 0.047, 6.804], [-2.547, 3.68, 6.917], [-3.818, 4.456, 6.883], [-2.491, 0.01, 6.888], [-0.027, 3.649, 6.932], [-3.762, 0.785, 6.93], [-6.272, 0.81, 6.934], [-1.234, 0.846, 6.949], [-5.072, 3.621, 6.964], [-3.2, 5.804, 8.676], [-4.877, 1.706, 8.639], [-1.474, 2.738, 8.633], [-0.121, 0.104, 8.909], [-6.279, 4.321, 8.921], [-0.954, 5.073, 10.49], [-5.443, 6.486, 10.49], [-3.939, 3.652, 10.521], [-2.46, 0.804, 10.518], [-6.972, 2.217, 10.554], [-3.201, 5.786, 11.987], [-4.701, 1.518, 11.981], [-1.702, 2.93, 11.988], [-0.191, 0.071, 12.056], [-6.213, 4.37, 12.053], [-5.464, 6.496, 13.644], [-3.955, 3.649, 13.658], [-2.45, 0.797, 13.654], [-0.944, 5.067, 13.647], [-6.984, 2.22, 13.659], [-6.228, 4.358, 15.222], [-4.718, 1.513, 15.2], [-3.205, 5.785, 15.22], [-1.697, 2.93, 15.223], [-0.184, 0.081, 15.243], [-5.471, 6.495, 16.784], [-3.958, 3.648, 16.796], [-2.451, 0.797, 16.789], [-0.946, 5.067, 16.786], [-6.991, 2.219, 16.8]]}}, {"contact_face": "(110)", "contact_strains_percent": [-3.9, -3.9], "area_angstrom2": 26.9, "formula": "C72Rh12Sc12", "electron_barrier_eV": 4.05, "hole_barrier_eV": 1.25, "interface_energy_J_per_m2": 3.71, "k_mesh": [6, 4, 1], "largest_force_eV_per_angstrom": 0.296, "relaxation_settled": true, "thickest_mixed_layer_angstrom": 0.0, "contact_atoms": 24, "contact_atoms_over_3.6_angstrom_from_the_semiconductors": 16, "structure_from_the_learned_potential": {"lattice_angstrom": [[2.518, 3.561, 0.0], [-5.035, 3.561, 0.0], [-0.022, -1.79, 29.393]], "species": ["Sc", "Sc", "Rh", "Rh", "Sc", "Rh", "Rh", "Sc", "C", "C", "C", "C", "C", "C", "C", "C", "C", "C", "C", "C", "C", "C", "C", "C", "C", "C", "C", "C", "C", "C", "C", "C", "C", "C", "C", "C", "C", "C", "C", "C", "C", "C", "C", "C", "C", "C", "C", "C", "C", "C", "C", "C", "C", "C", "C", "C", "C", "C", "C", "C", "C", "C", "C", "C", "C", "C", "C", "C", "C", "C", "C", "C", "C", "C", "C", "C", "C", "C", "C", "C", "Sc", "Rh", "Rh", "Sc", "Rh", "Rh", "Sc", "Sc", "Sc", "Sc", "Rh", "Rh", "Sc", "Sc", "Rh", "Rh"], "cartesian_positions_angstrom": [[-0.061, 3.472, -11.211], [-2.571, 5.261, -11.175], [-2.585, 2.595, -11.186], [-0.056, 0.801, -11.131], [-1.39, 1.705, -8.907], [-1.396, 4.335, -8.887], [1.262, 2.571, -8.815], [-3.82, 3.482, -8.727], [-1.255, 5.375, -6.955], [-2.482, 2.641, -6.904], [-2.552, 6.185, -6.885], [1.246, 1.814, -6.846], [0.003, 2.587, -6.822], [-1.245, 1.817, -6.807], [-1.254, 4.45, -5.687], [0.001, 3.595, -5.676], [-2.512, 3.577, -5.683], [-3.779, 4.404, -5.67], [-0.005, 0.008, -5.671], [1.259, 4.436, -5.643], [-1.256, 5.339, -4.416], [1.257, 1.773, -4.407], [-2.52, 6.219, -4.41], [-2.513, 2.665, -4.407], [-0.003, 2.664, -4.402], [-1.258, 1.771, -4.386], [-2.518, 3.561, -3.147], [-1.259, 4.451, -3.147], [-2.518, 7.121, -3.147], [-3.777, 4.451, -3.147], [0.0, 3.561, -3.147], [-1.259, 0.89, -3.147], [-1.259, 5.341, -1.888], [-2.518, 2.67, -1.888], [-3.777, 5.341, -1.888], [-2.518, 6.231, -1.888], [-1.259, 1.78, -1.888], [0.0, 2.67, -1.888], [-2.518, 3.561, -0.629], [-1.259, 4.451, -0.629], [-2.518, 7.121, -0.629], [-3.777, 4.451, -0.629], [0.0, 3.561, -0.629], [1.259, 4.451, -0.629], [-1.259, 5.341, 0.629], [-2.518, 2.67, 0.629], [-3.777, 5.341, 0.629], [-2.518, 6.231, 0.629], [-1.259, 1.78, 0.629], [0.0, 2.67, 0.629], [-2.518, 3.561, 1.888], [-1.259, 4.451, 1.888], [-2.518, 7.121, 1.888], [-3.777, 4.451, 1.888], [0.0, 3.561, 1.888], [1.259, 4.451, 1.888], [-1.259, 5.341, 3.147], [-2.518, 2.67, 3.147], [-3.777, 5.341, 3.147], [-2.518, 6.231, 3.147], [-1.259, 1.78, 3.147], [0.0, 2.67, 3.147], [-2.517, 3.553, 4.39], [1.252, 4.448, 4.412], [-1.265, 4.448, 4.402], [-0.004, 3.559, 4.408], [-3.77, 4.453, 4.406], [-0.003, 0.003, 4.416], [-2.52, 2.659, 5.649], [-1.269, 1.791, 5.672], [-0.012, 2.634, 5.677], [-1.259, 5.376, 5.681], [1.256, 1.802, 5.688], [-2.515, 6.237, 5.699], [-2.513, 3.603, 6.813], [-1.261, 4.369, 6.831], [-0.023, 3.594, 6.857], [1.217, 4.403, 6.888], [-3.749, 4.429, 6.915], [0.002, 0.037, 6.967], [-0.053, 1.696, 8.739], [-0.005, 4.341, 8.824], [-2.666, 6.109, 8.9], [-2.66, 3.472, 8.912], [-1.33, 2.573, 11.139], [-3.857, 4.367, 11.19], [1.193, 3.472, 11.185], [-1.333, 5.243, 11.22], [-2.591, 3.474, 13.534], [-0.074, 1.697, 13.518], [-0.072, 4.366, 13.526], [-2.59, 6.148, 13.54], [-1.335, 5.257, 15.884], [1.183, 3.474, 15.867], [-1.335, 2.587, 15.86], [-3.852, 4.366, 15.874]]}, "structure_relaxed_in_r2scan": {"lattice_angstrom": [[2.518, 3.561, 0.0], [-5.035, 3.561, 0.0], [-0.02, -1.749, 29.364]], "species": ["Sc", "Sc", "Rh", "Rh", "Sc", "Rh", "Rh", "Sc", "C", "C", "C", "C", "C", "C", "C", "C", "C", "C", "C", "C", "C", "C", "C", "C", "C", "C", "C", "C", "C", "C", "C", "C", "C", "C", "C", "C", "C", "C", "C", "C", "C", "C", "C", "C", "C", "C", "C", "C", "C", "C", "C", "C", "C", "C", "C", "C", "C", "C", "C", "C", "C", "C", "C", "C", "C", "C", "C", "C", "C", "C", "C", "C", "C", "C", "C", "C", "C", "C", "C", "C", "Sc", "Rh", "Rh", "Sc", "Rh", "Rh", "Sc", "Sc", "Sc", "Sc", "Rh", "Rh", "Sc", "Sc", "Rh", "Rh"], "cartesian_positions_angstrom": [[-0.063, 3.316, -11.173], [-2.553, 5.107, -11.161], [-2.57, 2.437, -11.178], [-0.055, 0.651, -11.16], [-1.386, 1.506, -8.856], [-1.427, 4.187, -8.786], [1.3, 2.38, -8.841], [-3.815, 3.341, -8.744], [-1.245, 5.366, -6.952], [-2.47, 2.658, -6.897], [-2.549, 6.184, -6.875], [1.241, 1.817, -6.833], [0.001, 2.596, -6.794], [-1.237, 1.812, -6.802], [-1.248, 4.46, -5.683], [0.011, 3.606, -5.674], [-2.506, 3.573, -5.678], [-3.779, 4.402, -5.677], [-0.006, 0.001, -5.665], [1.27, 4.446, -5.634], [-1.254, 5.346, -4.412], [1.259, 1.77, -4.41], [-2.52, 6.221, -4.403], [-2.509, 2.672, -4.404], [0.008, 2.669, -4.4], [-1.248, 1.782, -4.384], [-2.518, 3.561, -3.147], [-1.259, 4.451, -3.147], [-2.518, 7.121, -3.147], [-3.777, 4.451, -3.147], [0.0, 3.561, -3.147], [-1.259, 0.89, -3.147], [-1.259, 5.341, -1.888], [-2.518, 2.67, -1.888], [-3.777, 5.341, -1.888], [-2.518, 6.231, -1.888], [-1.259, 1.78, -1.888], [0.0, 2.67, -1.888], [-2.518, 3.561, -0.629], [-1.259, 4.451, -0.629], [-2.518, 7.121, -0.629], [-3.777, 4.451, -0.629], [0.0, 3.561, -0.629], [1.259, 4.451, -0.629], [-1.259, 5.341, 0.629], [-2.518, 2.67, 0.629], [-3.777, 5.341, 0.629], [-2.518, 6.231, 0.629], [-1.259, 1.78, 0.629], [0.0, 2.67, 0.629], [-2.518, 3.561, 1.888], [-1.259, 4.451, 1.888], [-2.518, 7.121, 1.888], [-3.777, 4.451, 1.888], [0.0, 3.561, 1.888], [1.259, 4.451, 1.888], [-1.259, 5.341, 3.147], [-2.518, 2.67, 3.147], [-3.777, 5.341, 3.147], [-2.518, 6.231, 3.147], [-1.259, 1.78, 3.147], [0.0, 2.67, 3.147], [-2.516, 3.558, 4.382], [1.253, 4.44, 4.406], [-1.263, 4.447, 4.397], [-0.008, 3.557, 4.404], [-3.772, 4.45, 4.402], [-0.001, 0.001, 4.41], [-2.517, 2.663, 5.636], [-1.271, 1.782, 5.664], [-0.009, 2.628, 5.67], [-1.257, 5.381, 5.676], [1.262, 1.788, 5.677], [-2.516, 6.236, 5.686], [-2.504, 3.588, 6.806], [-1.262, 4.368, 6.792], [-0.02, 3.593, 6.836], [1.223, 4.403, 6.874], [-3.738, 4.435, 6.898], [0.007, 0.019, 6.956], [-0.047, 1.567, 8.743], [0.032, 4.165, 8.842], [-2.694, 5.971, 8.793], [-2.655, 3.294, 8.861], [-1.327, 2.448, 11.164], [-3.842, 4.234, 11.182], [1.211, 3.343, 11.164], [-1.335, 5.113, 11.178], [-2.584, 3.354, 13.51], [-0.062, 1.578, 13.505], [-0.062, 4.246, 13.511], [-2.584, 6.025, 13.524], [-1.324, 5.144, 15.863], [1.191, 3.359, 15.859], [-1.328, 2.469, 15.845], [-3.84, 4.251, 15.858]]}}], "notes_on_the_results": {"notes": ["the search could add or remove atoms at the chemical potentials given, as if from a reservoir, and the interface energy includes what that gained; had the two crystals been their only source, with pure elements left over, the same cells would give 4.17 J/m², or less if those elements reacted in turn"]}, "run_times": ["structure search with the learned potential PET-MAD, 2 runs (96 to 189 atoms): 936 to 1,189 s each on 16 vCPUs (AMD EPYC).", "r²SCAN relaxation in our DFT code, 2 runs (96 to 189 atoms): 135 to 192 s each on 16 vCPUs (Intel Xeon).", "r²SCAN single point in our DFT code (189 atoms): 1,380 s on 16 vCPUs (Intel Xeon).", "r²SCAN single point in our DFT code (96 atoms): 41 s on 16 vCPUs (Intel Xeon)."]}